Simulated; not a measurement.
{"formula": "MnAlTeO6", "space_group": "C2/c", "property": "effective masses", "method": {"name": "r²SCAN+U without spin–orbit coupling or phonons, as the bare bands' conductivity masses, averaged over each edge's carriers at 300 K", "program": "The DFT code and BoltzTraP2 26.3.1", "known_error": "We have no test on magnets, whose masses depend strongly on the functional and the U."}, "notes": ["A carrier's mass is the harmonic mean over directions.", "The distance to the next band is the least at one k-point, among the states within 0.1 eV of the edge.", "A density-of-states mass is that of one band with both spins which would hold as many carriers.", "The moments are held in their order, which a real crystal may have lost at 300 K. Another order, even of nearly the same energy, can halve or double a heavy mass.", "These masses can depend strongly on the U, and with the same U two codes differed by a quarter in one of our tests. Real carriers in such a crystal may hop as small polarons, which are left out.", "Coordinates of k are in the reciprocal axes of the conventional cell.", "The remaining notes are on the crystal's structure and ground state.", "In our tests on oxides, the gap in r²SCAN with a U missed measured ones by 0.5 eV on average, and was about as often too wide as too narrow.", "r²SCAN+U can choose the wrong magnetic order, or give one to a crystal that really has none.", "With a U, an order of the d orbitals can distort a crystal far more than it really does."], "caution": "Some of these results are doubtful; see the notes after them.", "values": {"electron_mass_mₑ": 1.3, "electron_masses_by_direction_mₑ": {"at 19° from [101]": 0.62, "at 13° from [10−1]": 2.6, "along b": 3.4}, "electron_density_of_states_mass_mₑ": 1.7, "effective_density_of_conduction_states_at_300_K_per_cm3": 5.5e+19, "conduction_bottom_at": "near k = (0.36, 0, 0.28)", "distance_to_the_next_conduction_band_of_its_spin_eV": 0.47, "distance_to_the_conduction_bottom_of_the_other_spin_eV": 1.97, "hole_mass_mₑ": 2.3, "hole_masses_by_direction_mₑ": {"along [101]": 1.7, "along b": 1.8, "at 27° from a": 6.3}, "hole_density_of_states_mass_mₑ": 1.9, "effective_density_of_valence_states_at_300_K_per_cm3": 6.5e+19, "valence_top_at": "zone-boundary point k = (0, 1, 0)", "distance_to_the_next_valence_band_of_its_spin_eV": 0.17, "distance_to_the_valence_top_of_the_other_spin_eV": 0.34}, "structure": {"cell": {"a": 4.894, "b": 8.628, "c": 8.784, "beta": 91}, "sites": [["Mn", "4a", 0, 0, 0], ["Al", "4e", 0, 0.3187, 0.25], ["Te", "4e", 0, 0.6523, 0.25], ["O", "8f", 0.1567, 0.4852, 0.3679], ["O", "8f", 0.1704, 0.1581, 0.3714], ["O", "8f", 0.1854, 0.1921, 0.8629]], "relaxed_in": "r²SCAN+U (U = 1.7 eV on Mn)", "starting_structure": "a calculated one from the Alexandria database"}, "ground_state": {"method": "r²SCAN+U", "program": "dft", "energy_above_hull_meV_per_atom": 81, "magnetic_order": "ferromagnetic"}, "notes_on_the_results": {"notes": ["The gap of these bands, 0.89 eV, is well under HSE06's, 2.33, but HSE06 can overstate the gaps of such compounds, so either may be the nearer.", "The remaining notes are on the crystal's structure and ground state.", "The crystal's relaxation began in space group P-31c with 18 atoms in the primitive cell, and didn't keep that symmetry."]}, "run_times": {"this_property": ["r²SCAN+U single point with band energies, 6 runs (18 atoms, 256 k-points, spin-polarised): from 15 s (bands at 1 k-point) to 50 s (bands at 320 k-points) on 16 vCPUs (AMD EPYC), summing to 3.4 min.", "BoltzTraP2, band interpolation and Boltzmann transport (18 atoms, 8 bands, 589 irreducible k-points): 8 s on 4 vCPUs (Intel Xeon).", "Together these used 54 vCPU-minutes."]}}